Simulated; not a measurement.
{"formula": "CaAg5Ga7", "space_group": "Imm2", "property": "optical response and colour of a metal", "method": {"name": "r²SCAN", "program": "dft", "known_error": "In our tests on 21 metals, its reflectance near 633 nm missed the measured one by 4 percentage points in the median, but by 19 to 28 in copper, TiN and AuAl₂, and in an earlier test by 38 in VN."}, "notes": ["The spectrum is that of independent particles, without local fields or spin–orbit coupling. The free electrons' damping isn't calculated, but taken as 0.1 eV. The transitions between bands are smeared by 0.1 eV, and their lifetimes, which would smooth peaks and dips, are left out.", "A reflectance is a flat surface's at normal incidence, and the colour is that of its mirror reflection in daylight. They and ε are means over polarisations. The film is free-standing and has that mean ε, and the sunlight is AM1.5G. The sphere is far smaller than the wavelength, and a value for a range is a mean over photon energy.", "r²SCAN puts the filled d bands of Ag too high, so any transitions from them begin too low, in a true metal by some tenths of an eV.", "The lowest plasmon is taken as the first energy at which ε₁ rises through zero with an ε₂ under 2, or under 5 if that zero is sharp. The strongest peak of energy loss can lie far higher. Over 8 eV ε₁ often grazes zero, so the plasmon can be many eV wide, and another zero could have counted. Its energy hasn't been tested against measurement."], "structure": {"cell": {"a": 5.623, "b": 9.308, "c": 9.035}, "sites": [["Ca", "2a", 0, 0, 0], ["Ag", "2b", 0, 0.5, 0.2877], ["Ag", "8e", 0.249, 0.2559, 0.7457], ["Ga", "2a", 0, 0, 0.3585], ["Ga", "2a", 0, 0, 0.6463], ["Ga", "2b", 0, 0.5, 0.728], ["Ga", "4d", 0, 0.2898, 0.4942], ["Ga", "4d", 0, 0.3552, 0.0046]], "relaxed_in": "r²SCAN", "starting_structure": "a calculated one from the Alexandria database"}, "values": {"unscreened_plasma_energy_of_free_electrons_eV": 4.72, "least_unscreened_plasma_energy_over_polarisations_eV": 4.62, "polarisation_of_plasmon_and_onset": "none, as they are those of the mean ε", "lowest_plasmon_eV": 12.48, "interband_onset_eV": null, "reflectance_percent": {"450 nm": 69, "550 nm": 72, "633 nm": 73, "650 nm": 73}, "permittivity_at_633_nm": {"ε1": -18, "ε2": 25}, "interband_ε2": {"0.5 eV": 136, "0.75 eV": 103, "1 eV": 70, "1.25 eV": 48, "1.5 eV": 41, "2 eV": 24, "3 eV": 13, "5 eV": 3.8}, "plasmonic_quality_−ε1/ε2_at_633_nm": 0.73, "colour_CIELAB": {"L*": 88, "a*": 0, "b*": 2, "C*": 2}, "sunlight_absorbed_by_an_opaque_piece_percent": 26, "daylight_through_a_10_nm_film_percent": 17, "width_of_hyperbolic_range_eV": 0.0, "absorption_of_a_small_sphere_in_water_um2_per_um3": {"400 to 700 nm": 11, "700 to 1350 nm": 2.6}, "mean_interband_ε2_from_800_to_2500_nm": 75}, "ground_state": {"method": "r²SCAN", "program": "dft", "energy_above_hull_meV_per_atom": 72, "magnetic_order": "none"}, "notes_on_the_results": {"notes": ["The free electrons' plasma energy is 4.72 eV (4.9 along a, 4.6 along b and 4.7 along c). With the transitions between bands, the lowest plasmon lies at 12.48 eV, where the mean ε₁ rises through zero and ε₂, with the free electrons' part, is 0.82.", "The mean ε₂ of the transitions between bands is already over 1 at 0.3 eV, the lowest energy that is looked at, so no onset is given. A clear window, in which it stays under 1 just above the plasmon, is looked for only where the plasmon lies under 5 eV.", "At 633 nm, depending on the polarisation, it reflects 74% along a, 74% along b and 70% along c, a contrast of 4 points.", "The absorption of a small sphere of it in water has no strong, clear peak between 0.5 and 5 eV, but rises to 134 μm² per μm³ by 5 eV. The sphere's plasmon needs ε₁ near −3.5 and a small ε₂."]}, "run_times": {"this_property": ["r²SCAN single point with independent-particle optics (13 atoms, 256 k-points, 128-point k-mesh for the optics, 175 bands, k·p interpolation between the k-points): 3.8 min on 4 vCPUs (Intel Xeon)."]}}